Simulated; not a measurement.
{"material": "SiH on antimonene", "family": "stacked monolayers of unlike semiconductors", "design": {"first": "antimonene", "second": "SiH"}, "what": "The band offsets of one monolayer on another. The barrier for an electron is the second sheet's conduction edge less the first's, and for a hole the first's valence edge less the second's. Where a sheet's two faces are of different elements, the one named last faces the other sheet. A polar sheet's free structure may be given either way up. No sheet's stability was tested. Structures are Cartesian, in Å.", "method": "The programs are VASP 6.6.1 (our patched build r9) and our DFT code, both without spin polarisation. Each free sheet is relaxed in r²SCAN+rVV10 in VASP, within its structure type, after a rough relaxation in PBEsol. Its band edges against the vacuum are from HSE06 in VASP, plus a shift by spin–orbit coupling. Its r²SCAN edges, which are given for comparison, are also VASP's, without the coupling. For antimonene, the spin–orbit shift is from r²SCAN in VASP. For SiH, the spin–orbit shift is from r²SCAN in VASP. A slightly strained common cell gives the spacing, the binding and the dipole that joining makes, which is added to the offsets. The stack is relaxed in r²SCAN+rVV10 in VASP, with no dipole correction, and then in our DFT code, with a dipole correction, to forces of 0.03 eV/Å. Its binding and dipole are from single points in r²SCAN+rVV10 in our DFT code, with a dipole correction and without spin–orbit coupling. The common cell stands for a twisted or incommensurate stack, on which the spacing and binding depend. The sheets' mixing of states and screening of each other are left out, as are excitons, and an alloy is one ordered cell. The check against measurements used only VASP, with spin–orbit shifts from r²SCAN, so the steps in our DFT code are untested against measurement.", "check_against_measurements": {"summary": "No barrier for electrons was scored against a measurement in this family. Five between dichalcogenides of Mo, W or Pt were missed by 0.07 eV on average (Baranowski 2017, Li 2021, Catanzaro 2023, Zhao 2024, Zhang 2025). The one that was found for another sheet, from MoS₂ into BN, is converted from two measurements for holes that disagree (Xing 2020, Huberich 2026), and the calculation is 1.3 eV under their mean. The barrier for holes failed its check, mostly through doubtful measurements that it missed by up to 2.8 eV, as from WSe₂ into SnS₂ (Zribi 2019). It was 0.4 to 0.5 eV too small into BN from three dichalcogenides (Ulstrup 2019, Sushko 2020, Magorrian 2022), and 0.4 too large from MoSe₂ into PbI₂ (Xiao 2020). From WS₂ into GaS it is 0.97 eV, against 0.58 for stoichiometric GaS and 0.92 for a sulphur-poor film (Lu 2021). The least change below is a guess from those misses. No binding energy was checked.", "properties": {"barrier for electrons": {"bar": "unchecked", "least_change_taken_as_resolved": "0.6 eV"}}, "failed": {"barrier for holes": "an error in a change of 1.12 eV, against a bar of 0.35 and 1.07 for predicting no change, mostly through three doubtful measurements among nine"}}, "first": {"name": "antimonene", "formula": "Sb", "structure_type": "a buckled honeycomb", "edges_against_the_facing_vacuum_eV": {"r2SCAN": {"valence": -5.048, "conduction": -3.543}, "HSE06": {"valence": -5.178, "conduction": -3.441}, "HSE06_with_spin_orbit_shift": {"valence": -4.907, "conduction": -3.442}}, "edges_in_this_cell's_zone": ["Γ", "0.59 Å⁻¹ from Γ"], "gap_eV": 1.466, "least_direct_gap_eV": 1.919, "vacuum_rise_from_far_to_facing_side_eV": -0.0, "before_relaxing": {"symbols": ["Sb", "Sb"], "cell": [[4.292, 0.0, 0.0], [-2.146, 3.716981, 0.0], [0.0, 0.0, 15.506512]], "positions": [[0.0, 0.0, 7.0], [0.0, 2.477987, 8.506512]]}, "relaxed": {"symbols": ["Sb", "Sb"], "cell": [[4.071427, 0.0, 0.0], [-2.035714, 3.525959, 0.0], [0.0, 0.0, 15.631252]], "positions": [[0.0, 0.0, 7.0], [0.0, 2.35064, 8.631252]]}}, "second": {"name": "SiH", "formula": "SiH", "structure_type": "a honeycomb capped on both sides", "edges_against_the_facing_vacuum_eV": {"r2SCAN": {"valence": -5.288, "conduction": -2.831}, "HSE06": {"valence": -5.566, "conduction": -2.642}, "HSE06_with_spin_orbit_shift": {"valence": -5.55, "conduction": -2.643}}, "edges_in_this_cell's_zone": ["Γ", "M"], "gap_eV": 2.907, "least_direct_gap_eV": 3.195, "vacuum_rise_from_far_to_facing_side_eV": -0.0, "before_relaxing": {"symbols": ["H", "Si", "Si", "H"], "cell": [[3.7074, 0.0, 0.0], [-1.8537, 3.210703, 0.0], [0.0, 0.0, 17.428893]], "positions": [[0.0, 0.0, 7.0], [0.0, 0.0, 8.42], [-0.0, 2.140468, 9.008893], [-0.0, 2.140468, 10.428893]]}, "relaxed": {"symbols": ["H", "Si", "Si", "H"], "cell": [[3.856507, 0.0, 0.0], [-1.928253, 3.339833, 0.0], [0.0, 0.0, 17.708693]], "positions": [[0.0, 0.0, 7.0], [0.0, 0.0, 8.491607], [0.0, 2.226555, 9.217086], [0.0, 2.226555, 10.708693]]}}, "alignment": "type I, with both carriers lowest in antimonene", "barriers_from_first_into_second_eV": {"electron": 0.724, "hole": 0.717}, "stack": {"principal_strains": [[-0.007, -0.007], [0.0072, 0.0072]], "spacing_A": 2.897, "rigid_binding_meV_per_A2": 7.4, "rise_of_second_sheet_by_the_dipole_eV": -0.074, "before_relaxing": {"symbols": ["Sb", "Sb", "Sb", "Sb", "Sb", "Sb", "Sb", "Sb", "Sb", "Sb", "Sb", "Sb", "Sb", "Sb", "Sb", "Sb", "Sb", "Sb", "Sb", "Sb", "Sb", "Sb", "Sb", "Sb", "H", "Si", "Si", "H", "H", "Si", "Si", "H", "H", "Si", "Si", "H", "H", "Si", "Si", "H", "H", "Si", "Si", "H", "H", "Si", "Si", "H", "H", "Si", "Si", "H", "H", "Si", "Si", "H", "H", "Si", "Si", "H", "H", "Si", "Si", "H", "H", "Si", "Si", "H", "H", "Si", "Si", "H", "H", "Si", "Si", "H"], "cell": [[14.004689, 0.0, 0.0], [-7.002344, 12.128416, 0.0], [0.0, 0.0, 22.642945]], "positions": [[-3.501172, 10.107013, 7.0], [-1.167056, 10.107013, 8.631252], [-3.501172, 6.064208, 7.0], [-1.167056, 6.064208, 8.631252], [1e-06, 8.085611, 7.0], [2.334116, 8.08561, 8.631252], [3.501173, 10.107013, 7.0], [5.835288, 10.107013, 8.631252], [0.0, 4.042805, 7.0], [2.334116, 4.042805, 8.631252], [3.501173, 6.064208, 7.0], [5.835288, 6.064208, 8.631252], [7.002345, 8.085611, 7.0], [-4.668228, 8.08561, 8.631252], [0.0, 0.0, 7.0], [2.334115, -0.0, 8.631252], [3.501172, 2.021403, 7.0], [5.835288, 2.021402, 8.631252], [7.002345, 4.042805, 7.0], [9.33646, 4.042805, 8.631252], [7.002344, -0.0, 7.0], [9.33646, -0.0, 8.631252], [10.503517, 2.021403, 7.0], [-1.167057, 2.021402, 8.631252], [11.62148, 2.968865, 15.642945], [11.62148, 2.968865, 14.151338], [10.005554, 1.41394, 13.425859], [10.005554, 1.41394, 11.934252], [8.92827, 5.76773, 15.642945], [8.92827, 5.76773, 14.151338], [7.312345, 4.212805, 13.425859], [7.312345, 4.212805, 11.934252], [7.850986, 2.03591, 15.642945], [7.850986, 2.03591, 14.151338], [6.235061, 0.480985, 13.425859], [6.235061, 0.480985, 11.934252], [6.235061, 8.566596, 15.642945], [6.235061, 8.566596, 14.151338], [4.619136, 7.01167, 13.425859], [4.619136, 7.01167, 11.934252], [5.157777, 4.834775, 15.642945], [5.157777, 4.834775, 14.151338], [3.541852, 3.27985, 13.425859], [3.541852, 3.27985, 11.934252], [4.080493, 1.102955, 15.642945], [4.080493, 1.102955, 14.151338], [-4.537776, 11.676446, 13.425859], [-4.537776, 11.676446, 11.934252], [3.541852, 11.365461, 15.642945], [3.541852, 11.365461, 14.151338], [1.925927, 9.810536, 13.425859], [1.925927, 9.810536, 11.934252], [2.464568, 7.63364, 15.642945], [2.464568, 7.63364, 14.151338], [0.848643, 6.078715, 13.425859], [0.848643, 6.078715, 11.934252], [1.387284, 3.90182, 15.642945], [1.387284, 3.90182, 14.151338], [-0.228641, 2.346895, 13.425859], [-0.228641, 2.346895, 11.934252], [0.31, 0.17, 15.642945], [0.31, 0.17, 14.151338], [5.69642, 10.743491, 13.425859], [5.69642, 10.743491, 11.934252], [-0.228641, 10.432506, 15.642945], [-0.228641, 10.432506, 14.151338], [-1.844566, 8.877581, 13.425859], [-1.844566, 8.877581, 11.934252], [-1.305925, 6.700685, 15.642945], [-1.305925, 6.700685, 14.151338], [11.082838, 5.14576, 13.425859], [11.082838, 5.14576, 11.934252], [-3.999134, 9.499551, 15.642945], [-3.999134, 9.499551, 14.151338], [8.389629, 7.944625, 13.425859], [8.389629, 7.944625, 11.934252]]}, "relaxed": {"symbols": ["Sb", "Sb", "Sb", "Sb", "Sb", "Sb", "Sb", "Sb", "Sb", "Sb", "Sb", "Sb", "Sb", "Sb", "Sb", "Sb", "Sb", "Sb", "Sb", "Sb", "Sb", "Sb", "Sb", "Sb", "H", "Si", "Si", "H", "H", "Si", "Si", "H", "H", "Si", "Si", "H", "H", "Si", "Si", "H", "H", "Si", "Si", "H", "H", "Si", "Si", "H", "H", "Si", "Si", "H", "H", "Si", "Si", "H", "H", "Si", "Si", "H", "H", "Si", "Si", "H", "H", "Si", "Si", "H", "H", "Si", "Si", "H", "H", "Si", "Si", "H"], "cell": [[14.004689, 0.0, 0.0], [-7.002344, 12.128416, 0.0], [0.0, 0.0, 22.330651]], "positions": [[-3.350264, 10.108043, 7.042748], [-1.056443, 10.139602, 8.732955], [-3.369926, 6.053241, 7.093076], [-1.057277, 6.062659, 8.752238], [0.127864, 8.093038, 7.141758], [2.471906, 8.088543, 8.761765], [3.598247, 10.093346, 7.079563], [5.977582, 10.118312, 8.646381], [0.106474, 4.075258, 7.074421], [2.441565, 4.044488, 8.703947], [3.6267, 6.081547, 7.105841], [5.978238, 6.079622, 8.718635], [7.135839, 8.072236, 7.042854], [-4.538598, 8.104759, 8.682498], [0.113339, 0.009293, 6.989283], [2.444017, 0.015763, 8.628078], [3.630792, 2.059579, 7.042143], [5.941368, 2.047962, 8.710551], [7.131621, 4.056112, 7.083455], [9.45688, 4.035106, 8.726728], [7.115692, 0.017827, 7.089382], [9.454716, -0.00032, 8.712204], [10.596205, 2.022245, 7.062803], [12.953288, 2.005823, 8.655874], [11.497774, 3.020897, 15.293731], [11.559694, 2.980366, 13.802431], [9.970668, 1.417895, 13.048543], [10.04157, 1.409141, 11.556325], [8.851846, 5.675211, 15.206204], [8.866375, 5.746365, 13.714062], [7.252296, 4.210755, 12.952707], [7.239813, 4.221538, 11.458632], [7.78036, 2.080937, 15.181116], [7.791852, 2.040381, 13.687703], [6.164734, 0.460516, 13.048534], [6.098443, 0.423055, 11.556471], [6.136002, 8.488721, 15.355514], [6.162655, 8.553432, 13.864347], [4.563466, 7.026157, 13.056941], [4.581341, 7.085578, 11.564222], [5.177758, 4.840269, 15.215211], [5.117844, 4.834728, 13.722644], [3.489068, 3.253869, 13.101151], [3.45939, 3.188918, 11.608996], [4.127694, 1.128723, 15.349915], [4.047885, 1.097196, 13.859531], [-4.605986, 11.663806, 13.242585], [-4.660215, 11.657486, 11.749502], [3.377735, 11.402565, 15.311024], [3.46106, 11.377529, 13.820432], [1.869818, 9.81882, 13.053985], [1.880828, 9.845977, 11.560237], [2.395372, 7.641948, 15.252321], [2.405003, 7.637617, 13.758925], [0.803861, 6.066175, 13.052414], [0.82307, 6.031198, 11.558792], [1.384996, 3.977951, 15.328876], [1.352719, 3.914645, 13.837572], [-0.263536, 2.332668, 13.192851], [-0.216187, 2.267363, 11.701007], [0.236582, 0.189411, 15.470628], [0.25211, 0.173177, 13.978495], [5.648321, 10.758343, 13.214379], [5.704063, 10.8003, 11.721988], [-0.275772, 10.422445, 15.265389], [-0.287664, 10.421157, 13.772117], [-1.921087, 8.867664, 13.089875], [-1.983765, 8.877228, 11.597211], [-1.351031, 6.658539, 15.251732], [-1.355968, 6.685431, 13.758533], [-2.968749, 5.139591, 13.025263], [-2.937501, 5.123065, 11.531685], [-4.022094, 9.401709, 15.37896], [-4.053773, 9.469293, 13.888006], [8.314563, 7.958071, 13.12432], [8.284628, 8.041839, 11.633146]]}}, "run_times": ["relaxation in r²SCAN+rVV10, in our DFT code (76 atoms): 143 s on 16 vCPUs (AMD EPYC).", "single point in r²SCAN+rVV10, in our DFT code, 2 runs (52 to 76 atoms): 10 to 20 s each on 16 vCPUs (AMD EPYC).", "single point in r²SCAN+rVV10, in our DFT code (24 atoms): 29 s on 8 vCPUs (AMD EPYC)."]}